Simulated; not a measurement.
{"material": "amorphous Ge₄₄As₂₀Te₃₆", "nominal_atomic_percent": {"As": 20.0, "Ge": 44.0, "Te": 36.0}, "how_its_cells_were_made": "A learned potential (a NEP) cooled 6 melts of about 100 atoms (starting temperature 1200 K) at 0.7 K/ps, under 0.3 GPa, and another, PET-MAD, annealed them. VASP, in r²SCAN+rVV10 without spin, then relaxed each glass's atoms and volume at 0 K. The melts were cooled under a load, which was chosen to bring six trial glasses near their measured densities. So fast a quench leaves more disorder than a real glass has, and the composition may really crystallise or unmix.", "cell": "Number 3 of 6. One cell's values scatter about the glass's.", "atoms_in_the_cell": {"As": 20, "Ge": 44, "Te": 36}, "structure": {"method": "A learned potential's quench, last relaxed in r²SCAN+rVV10 by our DFT code.", "cubic_cell_side_angstrom": 14.322, "positions_angstrom": {"As": [[4.13, 12.27, 9.46], [2.45, 1.83, 10.32], [10.67, 5.39, 13.23], [9.96, 9.83, 7.33], [5.41, 11.67, 3.0], [13.01, 13.87, 3.07], [7.6, 10.54, 7.04], [1.64, 12.44, 9.54], [9.7, 3.25, 7.77], [7.32, 3.88, 12.78], [6.45, 9.38, 8.97], [6.99, 8.66, 5.54], [10.52, 10.64, 0.76], [13.96, 1.83, 2.48], [8.39, 8.64, 3.56], [11.84, 7.55, 12.93], [3.11, 10.08, 6.08], [10.62, 5.18, 9.05], [5.25, 10.0, 1.18], [12.25, 2.27, 0.71]], "Ge": [[10.96, 4.0, 11.22], [0.3, 3.57, 6.3], [7.61, 1.39, 2.16], [7.74, 10.96, 3.04], [0.03, 5.21, 4.49], [10.96, 13.06, 11.39], [4.01, 3.81, 3.29], [10.49, 13.68, 8.82], [0.4, 13.01, 1.59], [2.04, 0.16, 7.82], [10.0, 8.76, 9.57], [2.83, 5.89, 13.37], [0.54, 7.55, 4.95], [5.04, 9.84, 4.61], [0.61, 3.46, 10.39], [11.17, 3.3, 2.64], [5.42, 1.65, 1.03], [12.91, 1.75, 6.49], [11.66, 12.4, 13.77], [0.05, 9.06, 2.9], [9.91, 9.12, 13.24], [4.23, 1.27, 3.24], [11.21, 8.78, 4.9], [8.93, 2.61, 11.47], [12.72, 2.43, 10.48], [6.67, 6.76, 2.62], [4.1, 10.03, 8.36], [0.33, 10.17, 7.62], [11.97, 5.36, 3.73], [8.07, 2.19, 9.23], [8.47, 5.96, 12.29], [3.39, 2.75, 12.49], [1.49, 10.31, 11.36], [2.25, 0.13, 4.46], [2.97, 10.66, 0.49], [11.49, 11.94, 7.27], [11.54, 14.25, 1.13], [9.31, 13.91, 2.08], [5.29, 3.98, 11.34], [1.53, 14.12, 11.35], [11.45, 1.66, 8.48], [8.24, 3.71, 4.94], [8.76, 6.61, 9.88], [2.97, 13.18, 13.34]], "Te": [[12.02, 7.54, 2.32], [12.9, 11.23, 9.39], [9.19, 10.66, 11.21], [2.07, 8.6, 9.35], [13.32, 0.41, 12.03], [10.9, 1.68, 4.71], [1.56, 0.95, 0.9], [0.48, 5.1, 8.4], [1.8, 8.45, 13.78], [12.37, 7.84, 10.41], [7.66, 7.91, 13.81], [2.63, 2.46, 6.05], [4.1, 11.12, 11.86], [4.52, 6.47, 11.4], [5.16, 4.25, 0.91], [7.92, 13.99, 8.61], [12.97, 10.81, 4.31], [0.4, 5.09, 12.41], [5.83, 5.21, 4.83], [3.87, 13.22, 6.24], [6.6, 6.8, 8.42], [9.34, 12.58, 4.33], [1.66, 4.8, 2.47], [2.05, 11.49, 2.89], [14.11, 13.8, 6.39], [8.66, 3.85, 2.15], [4.21, 8.1, 2.79], [2.92, 7.34, 5.99], [10.0, 5.87, 5.39], [14.06, 11.42, 13.93], [9.24, 0.4, 12.77], [13.1, 7.92, 6.91], [8.23, 11.93, 0.58], [5.15, 0.64, 12.92], [6.54, 1.03, 4.52], [5.79, 3.3, 8.83]]}}, "density": {"method": "The volume that VASP's r²SCAN+rVV10 gave after the learned potential's quench.", "known_error": "It was about 4% under the measured density in 32 chalcogenide glasses and films.", "g_per_cm3": 5.25}, "thermal_conductivity": {"method": "Calculated by the harmonic theory of Allen and Feldman, in r²SCAN+rVV10 without spin, by our plane-wave PAW DFT code. That relaxed the cell's atoms again at its volume, to 0.003 eV/Å, and found its force constants by perturbation theory, at 300 eV and Γ. They were interpolated to 4×4×4 wavevectors. The long-ranged forces of the Born charges are left out in this cell, where the filled and empty levels at that k-point, which may be a defect's, lie within 0.5 eV, and the levels there are smeared by 0.05 eV. A mode's diffusivity sums its couplings to the others by the heat flux, and we gave that sum's delta function a Gaussian's standard deviation of 0.38 meV, which is four spacings of the lower half of the modes. The modes have Bose–Einstein statistics, and the structure is frozen at every temperature. Anharmonicity, the long free paths of sound waves, any electrons' heat and a film's interfaces are left out.", "known_error": "It usually reads low, and it failed its check on changes. For about 35 chalcogenide glasses and films at room temperature, it gave a median of about 0.75 of the measured value, and 0.6 to 1.15 for eight in ten. Most bulk selenides read about 0.7, as did Ge₂Sb₂Te₅, the best-measured film, while one laboratory's films and two Te-rich glasses mostly read high. It followed the changes among bulk Ge–Ga–Se glasses, but among like tellurides it did worse than assuming none. Other temperatures are unchecked, and many such glasses soften or crystallise below 600 K.", "cautions": ["Some of these results are doubtful; see the notes after them."], "at_300_k_w_per_m_k": 0.167, "along_x_y_and_z_at_300_k_w_per_m_k": [0.168, 0.189, 0.145], "by_temperature_w_per_m_k": {"100 K": 0.152, "150 K": 0.161, "200 K": 0.165, "250 K": 0.166, "300 K": 0.167, "400 K": 0.168, "500 K": 0.169, "600 K": 0.169}, "notes_on_the_results": {"cautions": ["In this cell, some interpolated modes away from Γ are imaginary, and are left out."]}}, "run_times": ["r²SCAN+rVV10 relaxation, perturbation theory and Allen–Feldman sums in our DFT code (100 atoms): 966 s on 16 vCPUs (AMD EPYC)."]}